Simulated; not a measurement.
{"formula": "VO2F", "space_group": "Cc", "property": "relaxed structure and formation energy", "method": {"name": "r²SCAN", "program": "dft", "known_error": "On oxides and halides in our tests, it missed measured formation enthalpies by 0.07 eV per atom and volumes by 1% on average. Its competing phases and elements may have used any of our builds. Put on one zero, their energies agreed within 0.13 meV per atom in nine of ten, but about one magnetic run in fifty ended in another state."}, "notes": ["DFT took every step of the relaxation. No distortion of lower symmetry was looked for, except any that an order of spins or orbitals brings, so the crystal may be unstable against one.", "The hull is built from a list of measured and predicted phases of these elements, in the same method. Most of those were relaxed by a learned potential and then loosely by DFT, which in a few left the potential's cell as it was.", "In our tests the cohesive energies of 22 transition metals missed by 0.4 eV per atom on average, and a compound carries its elements' errors in proportion.", "A label such as V1 counts that element's sites, in the structure's order.", "The formation energy is relative to bcc V, O₂ molecules and F₂ molecules.", "In our tests on thirteen oxides of pentavalent V, the gap in r²SCAN was from 13% narrower than the measured one to 30% wider, and more often wider."], "caution": "Some of these results are doubtful; see the notes after them.", "values": {"formation_energy_eV_per_atom": -2.61, "energy_above_hull_meV_per_atom": 32, "cohesive_energy_eV_per_atom": 5.42, "band_gap_eV": 2.17, "gap_is_direct": false, "least_direct_gap_eV": 2.18, "density_g_per_cm3": 3.41, "volume_Å3_per_atom": 12.42, "magnetic_order": "none", "dimensions_of_bonding": 3, "is_polar": true, "nearest_neighbours_Å": {"V–O": 1.6, "V–F": 1.84}, "neighbours": {"V1 and V2": "4 O (2 at 1.60 to 1.69 and 2 at 2.02 to 2.22 Å) and 2 F at 1.84 to 1.94 Å [VO₄F₂ octahedron, uneven bonds, angles 77 to 104°]", "V3": "4 O (2 at 1.63, 1 at 1.85 and 1 at 2.16 Å, the nearest two 105° apart) and 2 F at 1.99 and 2.15 Å [VO₄F₂ octahedron, uneven bonds, angles 74 to 105°]", "O1, O2, O3 and O5": "2 V (1 at 1.60 to 1.66 and 1 at 2.02 to 2.22 Å) (144 to 157° apart)", "O4": "2 V at 1.63 and 2.06 Å (171° apart)", "O6": "2 V at 1.69 and 1.85 Å (178° apart)", "F1": "2 V at 1.92 and 1.94 Å (172° apart)", "F2": "2 V at 1.89 and 1.99 Å (140° apart)", "F3": "2 V at 1.84 and 2.15 Å (144° apart)"}, "shortest_distances_of_other_pairs_Å": {"V–V": 3.5}, "lowest_mixture_of_other_formulas": [{"formula": "V2O3F4", "space_group": "C2/c", "share_of_atoms": 0.562, "formation_energy_eV_per_atom": -2.771, "structure_is_from": "our own calculations"}, {"formula": "V2O5", "space_group": "P4/n", "share_of_atoms": 0.438, "formation_energy_eV_per_atom": -2.478, "structure_is_from": "our own calculations"}], "energy_above_that_mixture_meV_per_atom": 32}, "structure": {"cell": {"a": 17.428, "b": 5.133, "c": 7.384, "beta": 115.52}, "sites": [["V", "4a", 0, 0.0055, 0], ["V", "4a", 0.1668, 0.4562, 0.1582], ["V", "4a", 0.3336, 0.0397, 0.8312], ["O", "4a", 0.0091, 0.0838, 0.2179], ["O", "4a", 0.0957, 0.2394, 0.0161], ["O", "4a", 0.1716, 0.4098, 0.3778], ["O", "4a", 0.2543, 0.244, 0.7541], ["O", "4a", 0.3416, 0.0632, 0.5482], ["O", "4a", 0.422, 0.2781, 0.9224], ["F", "4a", 0.089, 0.2559, 0.5936], ["F", "4a", 0.2644, 0.2666, 0.185], ["F", "4a", 0.4322, 0.2272, 0.3511]], "relaxed_in": "r²SCAN", "before_relaxation": {"source": "a calculated one from the Materials Project", "space_group": "Cc", "cell": {"a": 17.53, "b": 5.228, "c": 7.369, "beta": 114.16}, "sites": [["V", "4a", 0, 0.0035, 0], ["V", "4a", 0.167, 0.4516, 0.1588], ["V", "4a", 0.3325, 0.044, 0.8287], ["O", "4a", 0.0105, 0.0795, 0.2263], ["O", "4a", 0.1033, 0.2088, 0.0309], ["O", "4a", 0.1715, 0.4171, 0.3872], ["O", "4a", 0.2478, 0.2287, 0.7519], ["O", "4a", 0.3435, 0.0599, 0.5561], ["O", "4a", 0.4143, 0.2995, 0.9187], ["F", "4a", 0.0784, 0.2911, 0.5879], ["F", "4a", 0.27, 0.2809, 0.1969], ["F", "4a", 0.4416, 0.2095, 0.3644]]}}, "notes_on_the_results": {"notes": ["Through its 4 O and 2 F, each V shares corners with 6 V (V–O/F–V 140 to 178°).", "The strongest bonds, judged by their lengths, form a three-dimensional network, which would be layers without the V–O bonds of 2.16 Å or more.", "Started from a learned potential's guess instead, DFT ends with 12 of the 24 atoms over 0.15 Å from the places that are given, by up to 0.41 Å for F, in a cell that is strained by up to 3%. That is 44 meV lower for all 24 atoms together.", "Another structure of this formula, one from the Materials Project in space group Cc too but with its atoms arranged differently, lies 29 meV per atom below the crystal. That structure has a formation energy of −2.639 eV per atom and 12.1 Å³ per atom, and is listed with 8 atoms in its primitive cell. On its own mesh of k-points, that structure's gap is 1.8 eV in r²SCAN.", "The V₂O₅ in the mixture lies 12 meV per atom below a measured form, which is in space group Pmmn (COD 2020756).", "No moments survive from a start with parallel spins.", "The band gap is indirect, from the zone-boundary point k = (1, 0, 0) to a point near k = (1, 0.13, 0). At their nearest, the two edges' k-points lie 0.16 Å⁻¹ apart. The least direct gap lies at a point near k = (1, 0.07, 0). Here k is in the reciprocal axes of the conventional cell."]}, "run_times": {"relaxation_and_ground_state": ["The learned potential PET-OMat, first guess at the structure, which DFT may not use (24 atoms): 14 s on 4 vCPUs (Intel Xeon).", "r²SCAN single point, 4 runs (24 atoms): from 13 s (36 k-points, spin-polarised) to 17 s (135 k-points) on 16 vCPUs (Intel Xeon), summing to 59 s.", "r²SCAN relaxation, 3 runs (24 atoms): from 7 s (36 k-points, 3 steps) to 23 s (36 k-points, 10 steps) on 16 vCPUs (Intel Xeon), summing to 44 s.", "r²SCAN single point with band energies, 2 runs (24 atoms, 36 k-points): 12 s (bands at 34 k-points) and 19 s (bands at 87 k-points) on 16 vCPUs (Intel Xeon).", "Together these used 37 vCPU-minutes."]}}